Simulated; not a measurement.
{"formula": "NaGdRhH6", "space_group": "F-43m", "property": "orbital make-up of the electronic states", "method": {"name": "r²SCAN, with Löwdin's projections of the states", "program": "our DFT code", "known_error": "In our tests on 61 crystals, our DFT code and VASP agreed within 0.05 eV on a centre and 1 point on a share nine times in ten, but another choice of orbitals often changes a share by 10 to 60% of itself, and typically moves a centre by 0.1 eV, or by 0.3 for an early metal's d and 0.7 for a metal's p."}, "notes": ["Our DFT code projects the states on free atoms' orbitals, made orthogonal by Löwdin's method, and our own script averages over energy, so counts and shares are approximate.", "A shell's centre is the mean energy of the middle 80% of its filled states, over all its element's atoms, and its marks are the means around their 10% and 90% points. Its count includes its share of the bonds, so a formally empty shell has one too.", "r²SCAN puts Gd's filled 4f states about 3 eV too high, and its empty ones too low.", "Energies are from the Fermi level, and states are counted down to −12 eV, or −17 for Gd 5d. A shell may have gaps between its marks, so its centre is a mean and needn't be a level. Weight in a distant band can pull a mark far out, and the centre too.", "Densities of states are of both spins, and are converged to about 5%, except beside narrow peaks and in dips. Those at the Fermi level are averaged over about 0.1 eV, so beside a steep edge they take in its tail.", "The rest of the states lies in shells that aren't named, such as most elements' outer s, or in no orbital, as between the atoms. Most metals' empty p shells aren't projected on, so their neighbours' counts and shares take in part of that weight.", "The d shell of Gd is wide enough to take in part of the neighbours' states, so its weight in the filled states and at the Fermi level can be too high.", "These states are calculated without spin–orbit coupling, which would split Gd 4f.", "The remaining notes are on the crystal's structure and ground state.", "r²SCAN can choose the wrong magnetic order in a metal."], "caution": "The crystal's structure or ground state is in some doubt; see the notes after the results.", "structure": {"cell": {"a": 7.068}, "sites": [["Na", "4a", 0, 0, 0], ["Gd", "4b", 0.5, 0.5, 0.5], ["Rh", "4c", 0.25, 0.25, 0.25], ["H", "24g", 0.01, 0.25, 0.25]], "relaxed_in": "r²SCAN", "starting_structure": "a calculated one, made by putting other elements into a structure from the Materials Project or the Crystallography Open Database and relaxing it with the learned potential PET-OMat"}, "values": {"filled_shells": {"Gd 5d": {"electrons_per_atom": 1.9, "centre_eV": -4.84, "lower_mark_eV": -7.7, "upper_mark_eV": -0.4}, "Gd 4f": {"electrons_per_atom": 7.1, "centre_eV": -6.54, "lower_mark_eV": -6.6, "upper_mark_eV": -6.4}, "Rh 4d": {"electrons_per_atom": 8.3, "centre_eV": -4.81, "lower_mark_eV": -7.5, "upper_mark_eV": -3.6}, "H 1s": {"electrons_per_atom": 1.2, "centre_eV": -5.94, "lower_mark_eV": -8.2, "upper_mark_eV": -4.2}}, "states_at_the_fermi_level_per_eV_per_atom": 0.18, "mean_states_per_eV_per_atom_in_ranges_from_the_fermi_level": {"−1.5 to 0 eV": 0.074, "−0.3 to 0 eV": 0.19, "0 to 0.3 eV": 0.18, "0 to 1.5 eV": 0.74}, "shares_at_the_fermi_level_percent": {"Gd 5d": 31, "Rh 4d": 29, "H 1s": 18, "Gd 4f": 16, "the rest": 6}, "states_at_the_fermi_level_per_eV_per_atom_of_its_element": {"Gd 5d": 0.5, "Gd 4f": 0.25, "Rh 4d": 0.46, "H 1s": 0.046}}, "ground_state": {"method": "r²SCAN", "program": "our DFT code", "energy_above_hull_meV_per_atom": 2, "magnetic_order": "antiferromagnetic", "kind_of_order_is_decided_in_this_method": false}, "notes_on_the_results": {"notes": ["Within 1.5 eV of the Fermi level the density of states, per eV and atom and averaged over about 0.1 eV, is highest (3.33) at +0.55 eV. It stays above half of that from +0.43 to +0.62 eV. Unaveraged, it is under 0.002, as in a gap or a very light band, from about −3.97 to −0.97 eV.", "The remaining notes are on the crystal's structure and ground state.", "The magnetic order is undecided, since the lowest states are too close to rank with confidence."]}, "run_times": {"this_property": ["Our DFT code, r²SCAN single point with density of states (18 atoms, 245 k-points, 1,690-point k-mesh for the density of states, spin-polarised): 41 s on 16 vCPUs (Intel Xeon)."]}}